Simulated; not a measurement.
{"formula": "Co7Pd", "space_group": "Fm-3m", "property": "magnetocrystalline anisotropy and orbital moments", "method": {"name": "r²SCAN with spin–orbit coupling, by second variation with a local stand-in for r²SCAN's exchange–correlation kernel in the spins' response", "program": "dft", "known_error": "We haven't tested its orbital moments against measurements."}, "notes": ["Orbital moments are means over a site's atoms, within atomic spheres, in second variation, and positive where parallel to the atom's spin.", "The finest k-mesh has 432 points, with 62 empty bands and a smearing of 0.1 eV.", "An element's sites are numbered as they come in the structure.", "The remaining notes are on the crystal's structure and ground state.", "r²SCAN puts the magnetic metals Cr, Fe and Co too low in energy beside many of their compounds, so one that has been made can seem unstable, most of all where that element is among its competing phases.", "r²SCAN can give a metal moments that are too large, or that the real one lacks, and can choose the wrong order."], "values": {"anisotropy_constant_MJ_per_m3": null, "spin_magnetisation_T": 1.73, "orbital_moments_μB": {"spins along a": {"Pd": 0.019, "Co1": 0.078, "Co2": 0.077}}}, "structure": {"cell": {"a": 7.157}, "sites": [["Pd", "4a", 0, 0, 0], ["Co", "4b", 0.5, 0.5, 0.5], ["Co", "24d", 0, 0.25, 0.25]], "relaxed_in": "r²SCAN", "starting_structure": "a guess, made by putting other elements into a known structure and scaling its cell"}, "ground_state": {"method": "r²SCAN", "program": "dft", "energy_above_hull_meV_per_atom": 62, "magnetic_order": "ferromagnetic"}, "notes_on_the_results": {"notes": ["Spin–orbit coupling is added to the collinear state by second variation. In r²SCAN the spin moments within atomic spheres are Pd 0.31, Co1 1.95, Co2 2.03 μB.", "The crystal and its order are cubic, so to second order in the coupling no direction is favoured. The fourth-order constant that is left isn't calculated. In a metal it is usually some hundredths of a MJ/m³, but can be much more where an atom has a large orbital moment."]}, "run_times": {"this_property": ["r²SCAN single point with force-theorem magnetic anisotropy (8 atoms, 432 k-points, spin-polarised): 31 s on 4 vCPUs (AMD EPYC)."]}}